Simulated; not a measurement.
{"formula": "MgTe", "space_group": "R-3m", "property": "one free layer's structure and bands, and the energy to peel it off the crystal", "method": {"name": "r²SCAN+rVV10, with HSE06 for the gap that is marked so", "program": "dft", "known_error": "In our tests its exfoliation energies lay within the wide scatter of measurements for three crystals and 35% under the one measurement for a fourth, the gaps of 11 monolayers were on average a fifth narrower than tunnelling spectra give on a substrate (which itself narrows them), and the ionisation energies of three dichalcogenides were within 0.15 eV of the usual values on a substrate, so that with the narrow gaps their affinities came out 0.4 to 0.6 eV too large, while wide-gap BN's ionisation energy was 1.5 eV too small. Those tests were all without HSE06."}, "notes": ["The layer's other figures leave out spin–orbit coupling.", "The shortest contact between the crystal's layers is Te–Te.", "The layer was relaxed with about 14 Å of vacuum between its images, keeping its symmetry, and wasn't tested for distortions or unstable vibrations. Its cell is converged to about 0.3% by its stress, with any steps made between relaxations in fixed cells.", "The space group and the ground state are the bulk crystal's, as are the sizes of the errors in the later notes, though their warnings about the method hold for the layer too.", "The remaining notes are on the crystal's structure and ground state.", "The gap in r²SCAN+rVV10 is typically 20 to 30% too narrow, by our tests.", "With spin–orbit coupling a gap in r²SCAN+rVV10 is usually too narrow, so it needn't be nearer the real one than the gap without."], "caution": "Some of these results are doubtful; see the notes after them.", "values": {"exfoliation_energy_meV_per_Å2": 11.8, "exfoliation_energy_meV_per_atom": 55, "exfoliation_energy_from_a_better_stacking_meV_per_Å2": 12.7, "layer_band_gap_eV": 3.44, "layer_gap_is_direct": false, "layer_least_direct_gap_eV": 3.67, "layer_valence_top_at": "Γ", "layer_conduction_bottom_at": "M", "layer_band_gap_hse06_eV": 3.77, "layer_band_gap_with_spin_orbit_eV": 3.19, "layer_ionisation_energy_eV": 6.28, "layer_electron_affinity_eV": 2.84, "layer_magnetic_order": "none", "layer_thickness_between_outermost_nuclei_Å": 3.66, "layer_strain_when_freed_percent": 0.0, "layer_spacing_in_the_crystal_Å": 7.12, "shortest_contact_between_layers_Å": 4.37}, "structure": {"free_layer": {"layer_group_in_its_standard_setting": "p-3m1", "cell": {"a": 4.633, "b": 4.633, "gamma": 120.0}, "columns": ["element", "x", "y", "height_Å"], "atoms": [["Mg", 0.6667, 0.3333, -1.055], ["Mg", 0.3333, 0.6667, 1.055], ["Te", 0.3333, 0.6667, -1.832], ["Te", 0.6667, 0.3333, 1.832]], "relaxed_in": "r²SCAN+rVV10"}, "bulk_crystal": {"cell": {"a": 4.633, "c": 21.358}, "sites": [["Mg", "6c", 0, 0, 0.1173], ["Te", "6c", 0, 0, 0.2526]], "relaxed_in": "r²SCAN+rVV10", "starting_structure": "a calculated one from the Alexandria database"}}, "ground_state": {"method": "r²SCAN+rVV10", "program": "dft", "energy_above_hull_meV_per_atom": 71, "magnetic_order": "none"}, "notes_on_the_results": {"notes": ["By an estimate from runs of rigid layers, the crystal would gain 0.9 meV/Å² by sliding its layers to another stacking.", "Where the edges lie is less sure than the gap, since other valleys may come close.", "In HSE06, by the DFT code, at the same positions and without spin–orbit coupling, the layer's gap is 3.77 eV, direct or nearly so. The crystal's gap in HSE06 is 2.83 eV.", "In the DFT code's r²SCAN+rVV10, the layer's gap is 3.19 eV with spin–orbit coupling and 3.44 eV without.", "The remaining notes are on the crystal's structure and ground state.", "The crystal lies 71 meV per atom above another structure of this formula, a measured one (COD 1538744) in space group P6_3mc."]}, "run_times": {"this_property": ["r²SCAN+rVV10 single point, 8 runs (4 atoms): from 4 s to 9 s (both of those: 100 k-points) on 4 vCPUs (AMD EPYC), summing to 52 s.", "r²SCAN+rVV10 relaxation in a fixed cell, 2 runs (4 atoms, 25 k-points, cell with vacuum): 9 s (3 steps) and 9 s (4 steps) on 4 vCPUs (AMD EPYC).", "r²SCAN+rVV10 single point with band energies, 4 runs (4 atoms, 25 k-points, cell with vacuum): from 8 s (bands at 32 k-points) to 12 s (bands at 50 k-points) on 4 vCPUs (AMD EPYC), summing to 41 s.", "HSE06 single point with band energies, 2 runs (4 atoms): 13 s (108 k-points, bands at 1 k-point) and 15 s (36 k-points, bands at 4 k-points, cell with vacuum) on 16 vCPUs (AMD EPYC).", "r²SCAN+rVV10+SOC single point with band energies (4 atoms, 36 k-points, bands at 9 k-points, cell with vacuum): 16 s on 4 vCPUs (AMD EPYC).", "r²SCAN+rVV10+SOC single point with band energies (4 atoms, 36 k-points, with a search for the band edges over many further k-points, cell with vacuum): 7 s on 16 vCPUs (AMD EPYC).", "Together these used 18 vCPU-minutes."]}}